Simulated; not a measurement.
{"case": "Pt in place of Ti at the interface of Ti₅Si₃(0001) on Si(111)", "method": "The results below are calculated by density functional theory, and not measured. Each follows the name of its functional. The learned potential PET-MAD relaxed 210 starting structures. From its lowest, undistorted sites and displacements of the best, r²SCAN in our DFT code (PAW, 500 eV, Gaussian smearing of 0.1 eV) relaxed 27 to 0.02 eV/Å on a shifted 3×3 k-mesh, and gave the listed sites' values on 6×6. The slab has a dipole correction. Its two ends are held, at the distance that PET-MAD's relaxation or else the clean cell gave, unless r²SCAN's stress across it was over 0.3 GPa and so reset that. HSE06, also in our DFT code, ran on the whole cell at r²SCAN's structures. Its value is its difference from r²SCAN on 4×4, added to r²SCAN's. Taking that on 3×3 instead moves the energies and shifts that are given by up to 0.01 eV. For 2 of HSE06's sites our DFT code warned that a state with a gap or unpaired electrons might lie lower, which wasn't pursued. Band edges are the bulk crystal's in the same functional, placed in the cell by the potential at its atoms. For the lower density, only each region's lowest site, and any undistorted rival of a distorted one, were relaxed again by r²SCAN in a wider cell, with spin where they had it and values on 3×3. The meshes leave a change of under about 0.03 eV between the densities unresolved. A site has spin only where a moment is given. Nothing has spin–orbit coupling.", "check_against_measurements": "This method failed its check against measurements: r²SCAN missed 14 segregation and partition energies at silicides and germanides by 0.46 eV (root mean square), against 0.28 eV for guessing zero, though nearly all of those rest on one study each and about half weren't at equilibrium. Its shifts at the lowest site missed 22 measured changes in the effective barrier, mostly at unknown densities of dopant, by 0.26 eV, against 0.29 eV for guessing no change, and had the right sign for only 11 of the 15 that were 0.1 eV or more. No measurement tested the segregation energy from the semiconductor's interior, which site is lowest, the barriers themselves, or any value in HSE06 or at the lower density.", "numerical_checks": "In 24 cases at contacts, r²SCAN single points in VASP came within 0.08 eV of our DFT code's for one segregation energy each and any shift, and a finer k-mesh moved those by up to 0.04 eV. A longer search found no lower site for that energy but for a form of Se in Si that only a dense sheet can take. A slab thinner by a fifth moved four dopants' energies at one contact by up to 0.07 eV from the semiconductor's interior and 0.13 eV from the metal's.", "limits": "This is one ordered interface at 0 K, with one dopant atom in each cell. It has no steps, dislocations, vacancies, clusters or second phases, which can dominate a real sample, and nothing tests whether so much of the dopant would dissolve.", "interface": "Calculated figures here are r²SCAN's, unless another method is named. Ti₅Si₃ (Mn₅Si₃ type, space group P6_3/mcm, with a = 7.45 and c = 5.11 Å before straining) is laid with its (0001) face on Si(111), and its [1 −1 0 0] direction along the semiconductor's [1 1 −2]. The semiconductor has r²SCAN's own lattice, and the contact is strained to fit it, by +3.4% both along that direction and across it. That leaves it under a mean tension of 7.8 GPa, which a relaxed film lacks. That stress lowers a dopant's energy inside the contact by about 0.24 eV for each 5 Å³ that it adds, and does the opposite for one that shrinks the crystal. This orientation was picked because it fits a small cell, and needn't be the one in which a real film grows. The Si ends in a plane of 3 Si (a whole one has 4). The next plane has 3 Ti and 3 Si, and the one over it 2 Ti and 1 Si. At the interface, 1 Si lies off the contact's own sites, and is counted with it. The bonds from the semiconductor to the contact, up to 1.2 times the sum of the covalent radii, are 12 Si–Ti of 2.56 to 3.01 Å and 3 Si–Si of 2.37 to 2.53 Å. The slab has 29 Å of the semiconductor under 16 Å of the contact. The contact's far face is held on the strained crystal's sites, and is bare. The clean slab is calculated without spin, though r²SCAN would give the contact moments of up to 0.5 μB an atom. Hydrogen closes every bond of the semiconductor's far face. The learned potential PET-MAD searched over where each crystal ends and how the two lie, with single atoms of Ti and Si added or removed, and r²SCAN relaxed 10 of its lowest structures. The lowest of those was taken. Short anneals with that potential then found no lower arrangement of the same atoms. The search may have missed a lower structure, and kept only abrupt ones, so any mixing or further reaction of the two crystals is left out. The structure wasn't compared with a measured one.", "definitions": "The segregation energy is that of the cell with Pt on the lowest site found at the interface, less that with it on the lowest found in one side's interior, both in place of Ti. It is negative where the dopant prefers the interface, which reaches from about 2.7 Å under the boundary to 4.1 Å over it. The boundary is the height at which Si, below, meets Ti₅Si₃. The energies in sites count from that lowest site at the interface. Every cell is neutral and has one dopant, so in an interior too the dopants form a sheet. Its carriers can pass to the other side, 1 to 2 nm away, so that reference isn't a bulk crystal's at a set Fermi level. The shift is the doped cell's barrier for electrons less the clean cell's, from the electrostatic potential at the deep atoms of each side, so that it includes any band bending in the first 1 to 2 nm. The barrier for holes changes by as much the other way. A barrier lies between the Fermi level and a band edge of bulk Si, and is negative where the Fermi level is in that band. Pt was also tried in place of Si or as an interstitial, with DFT only where the potential put that near the lowest. Sites that replace different atoms are compared at the chemical potentials that the crystals Si and Ti₅Si₃ set.", "warnings": ["In r²SCAN the fit leaves Ti₅Si₃ under a mean tension of 7.8 GPa, which can move a misfitting dopant's energy there by tenths of an eV from a relaxed film's.", "Some of these results are doubtful; see the notes after them."], "dopant_density_in_1e14_per_cm2": 1.95, "segregation_energy_eV": {"from the interior of Ti₅Si₃": {"r2SCAN": -1.15, "HSE06": -1.19}}, "electron_barrier_shift_eV": {"r2SCAN": -0.04, "HSE06": -0.05}, "lowest_site_at_the_interface": {"relaxed_in": "r2SCAN", "place": "the first atomic layer of Ti₅Si₃", "sort": "in place of Ti", "height_over_the_boundary_A": -0.2, "neighbours": "6 Si at 2.41 to 2.60 Å and 1 Ti at 3.06 Å", "replaces_atom": 86, "moved_off_that_site_A": 1.0, "largest_move_of_another_atom_A": 1.2}, "barriers_eV": {"r2SCAN": {"clean": {"for electrons": 0.5, "for holes": 0.28}, "doped": {"for electrons": 0.46, "for holes": 0.32}}, "HSE06": {"clean": {"for electrons": 0.67, "for holes": 0.49}, "doped": {"for electrons": 0.62, "for holes": 0.54}}}, "at_a_lower_density_in_r2SCAN": {"dopant_density_in_1e14_per_cm2": 0.49, "segregation_energy_eV": {"from the interior of Ti₅Si₃": -0.92}, "electron_barrier_shift_eV": -0.02, "neighbours_at_the_interface": "6 Si at 2.37 to 2.60 Å and 1 Ti at 3.29 Å"}, "over_all_sorts_of_site_in_r2SCAN": {"lowest_sort": {"at the interface": "in place of Ti", "inside Si": "in place of Si", "inside Ti₅Si₃": "as an interstitial"}, "segregation_energy_eV": {"from the interior of Si": -1.89, "from the interior of Ti₅Si₃": -0.58}, "electron_barrier_shift_eV": -0.04}, "sites": [{"relaxed_in": "r2SCAN", "place": "the interior of Si", "sort": "in place of Si", "height_over_the_boundary_A": -16.4, "neighbours": "4 Si at 2.33 to 2.36 Å", "replaces_atom": 44, "counts_as_the_interface": false, "energy_eV": {"r2SCAN": 1.89}, "raises_the_upper_ends_levels_against_the_lowers_by_eV": {"r2SCAN": 0.23}}, {"relaxed_in": "r2SCAN", "place": "the first atomic layer of Ti₅Si₃", "sort": "in place of Ti", "height_over_the_boundary_A": -0.2, "neighbours": "7 Si at 2.38 to 3.06 Å and 1 Ti at 3.37 Å", "replaces_atom": 86, "moved_off_that_site_A": 0.8, "counts_as_the_interface": true, "energy_eV": {"r2SCAN": 0.19}, "electron_barrier_shift_eV": {"r2SCAN": -0.13}}, {"relaxed_in": "r2SCAN", "place": "the first atomic layer of Ti₅Si₃", "sort": "in place of Ti", "height_over_the_boundary_A": -0.2, "neighbours": "6 Si at 2.41 to 2.60 Å and 1 Ti at 3.06 Å", "replaces_atom": 86, "moved_off_that_site_A": 1.0, "largest_move_of_another_atom_A": 1.2, "counts_as_the_interface": true, "energy_eV": {"r2SCAN": 0.0, "HSE06": 0.0}, "electron_barrier_shift_eV": {"r2SCAN": -0.04, "HSE06": -0.05}}, {"relaxed_in": "r2SCAN", "place": "the first atomic layer of Ti₅Si₃", "sort": "in place of Ti", "height_over_the_boundary_A": 1.5, "neighbours": "6 Si at 2.38 to 2.85 Å and 4 Ti at 2.78 to 3.01 Å", "replaces_atom": 106, "moved_off_that_site_A": 0.7, "counts_as_the_interface": true, "energy_eV": {"r2SCAN": 0.68}, "electron_barrier_shift_eV": {"r2SCAN": 0.08}}, {"relaxed_in": "r2SCAN", "place": "the third atomic layer of Ti₅Si₃", "sort": "in place of Ti", "height_over_the_boundary_A": 3.8, "neighbours": "6 Si at 2.39 to 3.17 Å and 6 Ti at 2.81 to 3.31 Å", "replaces_atom": 89, "counts_as_the_interface": true, "energy_eV": {"r2SCAN": 1.04}, "electron_barrier_shift_eV": {"r2SCAN": -0.02}}, {"relaxed_in": "r2SCAN", "place": "the interior of Ti₅Si₃", "sort": "as an interstitial", "height_over_the_boundary_A": 6.0, "neighbours": "9 Ti at 2.38 to 3.16 Å and 3 Si at 2.81 Å", "counts_as_the_interface": false, "energy_eV": {"r2SCAN": 0.58}}, {"relaxed_in": "r2SCAN", "place": "the interior of Ti₅Si₃", "sort": "in place of Ti", "height_over_the_boundary_A": 7.2, "neighbours": "8 Ti at 2.58 to 3.27 Å and 6 Si at 2.63 to 2.75 Å", "replaces_atom": 108, "counts_as_the_interface": false, "energy_eV": {"r2SCAN": 1.15, "HSE06": 1.19}}, {"relaxed_in": "r2SCAN", "place": "the interior of Ti₅Si₃", "sort": "as an interstitial", "height_over_the_boundary_A": 8.5, "neighbours": "9 Ti at 2.37 to 3.17 Å and 3 Si at 2.80 Å", "counts_as_the_interface": false, "energy_eV": {"r2SCAN": 0.71}}, {"relaxed_in": "r2SCAN", "place": "the interior of Ti₅Si₃", "sort": "in place of Ti", "height_over_the_boundary_A": 9.8, "neighbours": "8 Ti at 2.55 to 3.25 Å and 6 Si at 2.65 to 2.72 Å", "replaces_atom": 115, "counts_as_the_interface": false, "energy_eV": {"r2SCAN": 1.2}}], "change_in_an_electrons_potential_energy": {"about": "In r²SCAN, with the dopant on that lowest site: the median over the other atoms in slices of 4 Å, against the deep atoms of Si.", "height_over_the_boundary_A": [-29, -26, -22, -18, -14, -10, -6, -2, 2, 6, 10, 14, 16], "eV": [0.0, 0.0, 0.0, 0.0, 0.0, 0.0, 0.0, 0.05, 0.0, 0.03, 0.04, 0.04, 0.04]}, "structures": {"about": "Cartesian positions in Å, both relaxed in r²SCAN. The doped one has the lowest site at the interface, and began from PET-MAD's relaxed structure. Atoms count from 1.", "cell": [[7.6993, 0.0, 0.0], [-3.8496, 6.6678, 0.0], [0.0, 0.0, 60.2608]], "boundary_z": 37.68, "held_atoms": [1, 2, 8, 9, 15, 16, 22, 23, 29, 30, 31, 32, 131, 132, 133, 134, 135, 136, 137, 138], "clean": ["Si -1.913 3.333 7.995", "Si 0.012 4.444 8.754", "Si 0.012 4.442 11.109", "Si 1.936 5.553 11.896", "Si 1.936 5.551 14.253", "Si -3.838 6.663 15.038", "Si -3.838 6.661 17.394", "Si -3.838 6.667 7.996", "Si 1.937 1.110 8.755", "Si 1.937 1.108 11.110", "Si 3.861 2.219 11.897", "Si 3.862 2.217 14.255", "Si -1.913 3.329 15.040", "Si -1.913 3.328 17.397", "Si 1.937 3.333 7.995", "Si 3.862 4.444 8.755", "Si 3.862 4.442 11.110", "Si -1.913 5.553 11.896", "Si -1.913 5.551 14.253", "Si 0.011 6.662 15.040", "Si 0.011 6.661 17.398", "Si 0.012 6.667 7.995", "Si 5.786 1.110 8.755", "Si 5.787 1.108 11.110", "Si 0.012 2.219 11.896", "Si 0.012 2.218 14.253", "Si 1.936 3.329 15.040", "Si 1.936 3.328 17.397", "H -1.914 3.333 6.500", "H -3.838 6.666 6.501", "H 1.938 3.333 6.500", "H 3.862 0.000 6.500", "Si 1.935 1.105 18.182", "Si 1.934 1.103 20.539", "Si 3.861 2.214 21.319", "Si 3.861 2.211 23.674", "Si -1.919 3.324 24.467", "Si -1.922 3.321 26.823", "Si 0.011 4.428 27.583", "Si 0.011 4.418 29.929", "Si 1.910 5.543 30.739", "Si 0.011 4.438 18.187", "Si 0.011 4.437 20.546", "Si 1.938 5.550 21.328", "Si 1.939 5.548 23.686", "Si -3.839 6.658 24.489", "Si -3.838 6.657 26.855", "Si 1.947 1.107 27.620", "Si 1.957 1.110 29.981", "Si 3.867 2.212 30.849", "Si 5.787 1.104 18.181", "Si 5.787 1.103 20.538", "Si 0.010 2.213 21.331", "Si 0.010 2.210 23.690", "Si 1.939 3.323 24.463", "Si 1.942 3.321 26.817", "Si 3.857 4.427 27.634", "Si 3.855 4.422 30.001", "Si -1.897 5.542 30.714", "Si 3.861 4.439 18.181", "Si 3.861 4.437 20.538", "Si -1.916 5.549 21.328", "Si -1.918 5.548 23.686", "Si 0.010 6.658 24.463", "Si 0.010 6.656 26.818", "Si 5.773 1.104 27.618", "Si 5.765 1.103 29.977", "Si 0.007 2.201 30.727", "Si 1.878 5.535 33.091", "Si 3.869 6.615 33.716", "Si 3.847 6.447 36.024", "Si 1.733 1.111 37.039", "Si 3.878 2.238 33.247", "Si -1.846 3.363 33.961", "Si -1.551 3.440 36.352", "Si -0.151 6.390 36.385", "Si -1.858 5.531 33.056", "Si 3.844 -0.011 33.999", "Si 5.790 1.057 36.648", "Si 0.009 2.220 33.074", "Si 1.893 3.337 33.921", "Si 1.706 3.359 36.288", "Si 3.929 4.154 36.874", "Ti 1.299 1.754 39.672", "Ti 5.017 3.960 39.640", "Ti 0.149 4.449 38.188", "Ti 6.133 1.225 41.178", "Ti -0.668 6.205 41.246", "Ti 2.320 4.495 41.277", "Si -1.083 2.188 38.733", "Si -1.732 6.134 38.918", "Si 2.591 3.771 38.798", "Si -0.259 3.547 41.033", "Si -3.319 6.216 41.064", "Si 3.613 2.169 41.117", "Ti 5.141 3.977 42.354", "Ti 1.297 1.763 42.362", "Ti 0.325 4.500 43.645", "Ti 3.242 6.192 43.642", "Ti 4.179 1.201 43.654", "Si -1.043 2.141 43.646", "Si -1.725 6.196 43.679", "Si 2.815 3.572 43.682", "Si 1.278 6.099 39.729", "Ti 3.425 6.341 38.553", "Ti 4.048 1.268 38.544", "Ti 1.293 1.748 44.930", "Ti 5.152 3.966 44.923", "Ti 6.123 1.208 46.183", "Ti -0.643 6.193 46.192", "Ti 2.271 4.511 46.185", "Si -0.207 3.588 46.186", "Si -3.386 6.192 46.185", "Si 3.645 2.132 46.187", "Ti 5.150 3.969 47.450", "Ti 1.301 1.746 49.962", "Ti 1.300 1.747 47.450", "Ti 5.148 3.968 49.965", "Ti 0.331 4.515 48.718", "Ti 3.240 6.194 48.719", "Ti 4.180 1.204 48.721", "Ti 6.120 1.204 51.234", "Ti -0.637 6.191 51.234", "Ti 2.268 4.513 51.234", "Si -1.043 2.136 48.707", "Si -1.713 6.192 48.710", "Si 2.807 3.585 48.707", "Si -0.207 3.579 51.260", "Si -3.384 6.192 51.260", "Si 3.643 2.134 51.262", "Ti 5.151 3.969 52.498", "Ti 1.302 1.746 52.498", "Ti 0.330 4.508 53.761", "Ti 3.246 6.192 53.761", "Ti 4.179 1.207 53.761", "Si -1.043 2.130 53.761", "Si -1.708 6.192 53.761", "Si 2.806 3.586 53.761"], "doped": ["Si -1.913 3.333 7.790", "Si 0.012 4.444 8.549", "Si -0.034 4.433 10.904", "Si 1.884 5.543 11.693", "Si 1.847 5.535 14.051", "Si -3.933 6.645 14.836", "Si -3.971 6.637 17.194", "Si -3.838 6.667 7.791", "Si 1.937 1.110 8.550", "Si 1.890 1.099 10.905", "Si 3.809 2.209 11.694", "Si 3.772 2.201 14.051", "Si -2.008 3.311 14.837", "Si -2.046 3.303 17.195", "Si 1.937 3.333 7.790", "Si 3.862 4.444 8.550", "Si 3.815 4.433 10.905", "Si -1.965 5.543 11.693", "Si -2.002 5.535 14.050", "Si -0.084 6.645 14.839", "Si -0.122 6.636 17.197", "Si 0.012 6.667 7.790", "Si 5.786 1.110 8.550", "Si 5.740 1.099 10.905", "Si -0.040 2.209 11.692", "Si -0.078 2.201 14.050", "Si 1.841 3.311 14.838", "Si 1.802 3.303 17.196", "H -1.914 3.333 6.295", "H -3.838 6.666 6.296", "H 1.938 3.333 6.295", "H 3.862 0.000 6.295", "Si 1.797 1.079 17.984", "Si 1.758 1.071 20.342", "Si 3.679 2.181 21.124", "Si 3.642 2.172 23.481", "Si -2.143 3.283 24.276", "Si -2.182 3.274 26.636", "Si -0.254 4.382 27.401", "Si -0.286 4.368 29.754", "Si 1.613 5.489 30.574", "Si -0.128 4.413 17.985", "Si -0.166 4.404 20.345", "Si 1.755 5.515 21.126", "Si 1.717 5.507 23.483", "Si -4.067 6.615 24.285", "Si -4.107 6.607 26.649", "Si 1.672 1.054 27.407", "Si 1.639 1.049 29.760", "Si 3.533 2.150 30.625", "Si 5.648 1.080 17.982", "Si 5.610 1.071 20.340", "Si -0.172 2.180 21.134", "Si -0.210 2.172 23.494", "Si 1.714 3.285 24.269", "Si 1.680 3.277 26.625", "Si 3.591 4.382 27.443", "Si 3.556 4.373 29.812", "Si -2.200 5.496 30.534", "Si 3.722 4.413 17.980", "Si 3.684 4.404 20.337", "Si -2.099 5.515 21.129", "Si -2.139 5.506 23.487", "Si -0.216 6.615 24.263", "Si -0.255 6.605 26.617", "Si 5.501 1.050 27.422", "Si 5.451 1.041 29.780", "Si -0.310 2.137 30.518", "Si 1.558 5.461 32.938", "Si 3.540 6.552 33.594", "Si 3.567 6.467 35.928", "Si 1.500 1.084 36.974", "Si 3.478 2.160 33.011", "Si -2.250 3.274 33.670", "Si -2.229 3.283 36.011", "Si -0.453 6.453 36.220", "Si -2.195 5.483 32.884", "Si 3.524 -0.069 33.818", "Si 5.491 0.979 36.602", "Si -0.359 2.129 32.859", "Si 1.491 3.247 33.747", "Si 1.232 3.309 36.101", "Si 3.358 4.191 36.633", "Ti 1.279 1.820 39.602", "Ti 5.328 3.908 39.825", "Pt -0.567 4.336 37.394", "Ti 6.249 1.304 41.083", "Ti -0.556 6.231 41.198", "Ti 2.460 4.540 41.243", "Si -1.156 2.115 38.567", "Si -1.790 6.094 38.876", "Si 3.039 3.524 38.877", "Si -0.079 3.602 41.240", "Si -3.260 6.242 41.021", "Si 3.745 2.159 41.107", "Ti 5.234 4.012 42.388", "Ti 1.421 1.751 42.332", "Ti 0.437 4.547 43.692", "Ti 3.339 6.222 43.622", "Ti 4.280 1.227 43.649", "Si -0.933 2.168 43.613", "Si -1.616 6.225 43.681", "Si 2.901 3.596 43.691", "Si 0.973 4.949 39.200", "Ti 3.317 6.290 38.559", "Ti 4.276 0.800 38.829", "Ti 1.375 1.772 44.925", "Ti 5.240 3.987 44.921", "Ti 6.197 1.228 46.165", "Ti -0.570 6.215 46.204", "Ti 2.343 4.529 46.191", "Si -0.132 3.604 46.198", "Si -3.313 6.212 46.174", "Si 3.716 2.152 46.178", "Ti 5.208 3.984 47.448", "Ti 1.332 1.753 49.962", "Ti 1.359 1.761 47.452", "Ti 5.183 3.977 49.966", "Ti 0.376 4.523 48.726", "Ti 3.285 6.206 48.707", "Ti 4.226 1.214 48.717", "Ti 6.142 1.208 51.227", "Ti -0.616 6.196 51.241", "Ti 2.290 4.517 51.233", "Si -0.999 2.145 48.703", "Si -1.667 6.201 48.711", "Si 2.852 3.596 48.710", "Si -0.188 3.584 51.261", "Si -3.364 6.196 51.260", "Si 3.662 2.137 51.260", "Ti 5.151 3.969 52.498", "Ti 1.302 1.746 52.498", "Ti 0.330 4.508 53.761", "Ti 3.246 6.192 53.761", "Ti 4.179 1.207 53.761", "Si -1.043 2.130 53.761", "Si -1.708 6.192 53.761", "Si 2.806 3.586 53.761"]}, "notes_on_the_results": {"warnings": ["Inside Ti₅Si₃, r²SCAN puts Pt 0.57 eV lower as an interstitial, so the main value from there isn't counted from its lowest site.", "In r²SCAN the segregation energy from Ti₅Si₃ changes by +0.23 eV at the lower density, so the main value isn't a lone dopant's."]}, "run_times": ["r²SCAN relaxation in our DFT code, 36 runs (138 to 139 atoms): 156 to 425 s each on 16 vCPUs (AMD EPYC).", "search of the dopant's sites with the learned potential PET-MAD (138 atoms): 616 s on 16 vCPUs (AMD EPYC).", "r²SCAN single point in our DFT code, 19 runs (2 to 139 atoms): 3 to 1,719 s each on 16 vCPUs (AMD EPYC, Intel Xeon).", "HSE06 single point in our DFT code, 6 runs (138 atoms): 233 to 417 s each on 32 vCPUs (AMD EPYC).", "r²SCAN relaxation in our DFT code, 4 runs (552 atoms): 1,066 to 1,892 s each on 60 vCPUs (Intel Xeon).", "r²SCAN single point in our DFT code, 4 runs (552 atoms): 591 to 890 s each on 60 vCPUs (Intel Xeon).", "r²SCAN band edges of a bulk crystal in our DFT code, 2 runs (2 atoms): 5 s each on 16 vCPUs (AMD EPYC).", "HSE06 band edges of a bulk crystal in our DFT code (2 atoms): 7 s on 16 vCPUs (AMD EPYC)."]}